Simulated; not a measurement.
{"formula": "SrY2Pd3", "space_group": "P4/mmm", "property": "plasma frequency and Fermi velocity", "method": {"name": "r²SCAN", "program": "The DFT code and BoltzTraP2 26.3.1", "known_error": "In our tests on 28 metals, its plasma frequencies missed the measured ones by 13% in the median and were mostly too high, most of all in the magnets Fe and FeSn, at 1.7 and 2.6 times the measured."}, "notes": ["BoltzTraP2 interpolated the bands from 156 irreducible k-points. The sums over the Fermi surface are at 300 K, without spin–orbit coupling. The plasma frequency is Drude's, unscreened. All electrons are taken to have one mean free path λ, which isn't calculated. Correlations that make electrons heavier are left out."], "structure": {"cell": {"a": 3.558, "c": 10.819}, "sites": [["Sr", "1a", 0, 0, 0], ["Y", "2g", 0, 0, 0.3402], ["Pd", "1d", 0.5, 0.5, 0.5], ["Pd", "2h", 0.5, 0.5, 0.202]], "relaxed_in": "r²SCAN", "starting_structure": "a calculated one from the Alexandria database"}, "values": {"plasma_frequency_eV": 5.2, "rms_fermi_velocity_1e5_m_per_s": 6.58, "resistivity_times_mean_free_path_1e-16_ohm_m2": 12.7, "lowest_plasma_frequency_eV": 4.89, "highest_plasma_frequency_eV": 5.35, "resistivity_times_mean_free_path_along_best_axis_1e-16_ohm_m2": 12.0, "resistivity_times_mean_free_path_along_worst_axis_1e-16_ohm_m2": 14.3}, "ground_state": {"method": "r²SCAN", "program": "dft", "energy_above_hull_meV_per_atom": 23, "magnetic_order": "none"}, "notes_on_the_results": {"notes": ["The plasma frequency is 5.35 eV in the ab plane and 4.89 along c, with a root mean square of 5.20. On their own k-mesh, these sums have 0.55 states per eV and atom at the Fermi level.", "The resistivity times λ is 12.0 × 10⁻¹⁶ Ω m² in the ab plane and 14.3 along c, with a harmonic mean of 12.7."]}, "run_times": {"this_property": ["r²SCAN single point with band energies, 2 runs (6 atoms, 324 k-points): 13 s (bands at 60 k-points) and 15 s (bands at 156 k-points) on 4 vCPUs (AMD EPYC).", "r²SCAN single point with band energies (6 atoms, 324 k-points, bands at 320 k-points): 13 s on 16 vCPUs (Intel Xeon).", "BoltzTraP2, band interpolation and Boltzmann transport, 2 runs (6 atoms): 8 s (4 bands, 60 irreducible k-points) and 10 s (5 bands, 156 irreducible k-points) on 4 vCPUs (AMD EPYC).", "Together these used 6.5 vCPU-minutes."]}}